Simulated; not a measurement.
{"formula": "Pd3B", "space_group": "Pnma", "property": "orbital make-up of the electronic states", "method": {"name": "r²SCAN, with Löwdin's projections of the states", "program": "our DFT code", "known_error": "In our tests on 61 crystals, our DFT code and VASP agreed within 0.05 eV on a centre and 1 point on a share nine times in ten, but another choice of orbitals often changes a share by 10 to 60% of itself, and typically moves a centre by 0.1 eV, or by 0.3 for an early metal's d and 0.7 for a metal's p."}, "notes": ["Our DFT code projects the states on free atoms' orbitals, made orthogonal by Löwdin's method, and our own script averages over energy, so counts and shares are approximate.", "A shell's centre is the mean energy of the middle 80% of its filled states, over all its element's atoms, and its marks are the means around their 10% and 90% points. Its count includes its share of the bonds, so a formally empty shell has one too.", "Energies are from the Fermi level, and states are counted down to −12 eV, or −17 for B 2p. A shell may have gaps between its marks, so its centre is a mean and needn't be a level. Weight in a distant band can pull a mark far out, and the centre too.", "Densities of states are of both spins, and are converged to about 5%, except beside narrow peaks and in dips. Those at the Fermi level are averaged over about 0.1 eV, so beside a steep edge they take in its tail.", "The rest of the states lies in shells that aren't named, such as most elements' outer s, or in no orbital, as between the atoms. Most metals' empty p shells aren't projected on, so their neighbours' counts and shares take in part of that weight."], "values": {"filled_shells": {"Pd 4d": {"electrons_per_atom": 9.2, "centre_eV": -3.15, "lower_mark_eV": -5.5, "upper_mark_eV": -1.1}, "B 2p": {"electrons_per_atom": 2.3, "centre_eV": -4.8, "lower_mark_eV": -6.4, "upper_mark_eV": -1.5}}, "states_at_the_fermi_level_per_eV_per_atom": 0.36, "mean_states_per_eV_per_atom_in_ranges_from_the_fermi_level": {"−1.5 to 0 eV": 0.95, "−0.3 to 0 eV": 0.34, "0 to 0.3 eV": 0.39, "0 to 1.5 eV": 0.29}, "shares_at_the_fermi_level_percent": {"Pd 4d": 58, "B 2p": 19, "the rest": 24}, "states_at_the_fermi_level_per_eV_per_atom_of_its_element": {"Pd 4d": 0.28, "B 2p": 0.27}}, "structure": {"cell": {"a": 5.482, "b": 7.63, "c": 4.862}, "sites": [["Pd", "4c", 0.0387, 0.25, 0.1588], ["Pd", "8d", 0.1791, 0.0718, 0.6763], ["B", "4c", 0.3886, 0.25, 0.9348]], "relaxed_in": "r²SCAN", "starting_structure": "a measured one from the Crystallography Open Database"}, "ground_state": {"method": "r²SCAN", "program": "our DFT code", "energy_above_hull_meV_per_atom": 0, "magnetic_order": "none"}, "notes_on_the_results": {"notes": ["Within 1.5 eV of the Fermi level the density of states, per eV and atom and averaged over about 0.1 eV, is highest (1.72) at −1.00 eV. Within 1.5 eV of the Fermi level it is lowest (0.21) at +1.15 eV."]}, "run_times": {"this_property": ["Our DFT code, r²SCAN single point with density of states (16 atoms, 245 k-points, 1,512-point k-mesh for the density of states): 55 s on 16 vCPUs (Intel Xeon)."]}}